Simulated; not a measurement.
{"formula": "MgIrP", "space_group": "P2_1/c", "property": "Bader charges", "method": {"name": "r²SCAN, with Bader's analysis of the density", "program": "our DFT code", "known_error": "In our tests on over 100 crystals, our DFT code's and VASP's mean charges of an element differed by 0.01 e in the median, and by about 0.3 e at most, in perchlorates, where our DFT code's match a calculation with all the electrons."}, "notes": ["A Bader charge is not an oxidation state: in a salt it's usually smaller, and in an alloy it also counts how the atoms share the space.", "Our own script averages the atoms' charges, and gives any maximum of the density on a bond between two like atoms of a non-metal or metalloid to those atoms.", "Electrons between the atoms, as in an electride, count as an atom's unless the density has a maximum there.", "The values leave out spin–orbit coupling."], "structure": {"cell": {"a": 5.334, "b": 5.172, "c": 7.51, "beta": 116.39}, "sites": [["Mg", "4e", 0.2108, 0.1106, 0.3839], ["Ir", "4e", 0.3741, 0.6184, 0.3064], ["P", "4e", 0.2055, 0.6134, 0.5372]], "relaxed_in": "r²SCAN", "starting_structure": "a calculated one from the Open Quantum Materials Database"}, "values": {"mean_charges_e": {"Mg": 1.64, "Ir": -1.25, "P": -0.39}, "mean_basin_volumes_Å3": {"Mg": 5.7, "Ir": 24.3, "P": 16.4}}, "ground_state": {"method": "r²SCAN", "program": "our DFT code", "energy_above_hull_meV_per_atom": 27, "magnetic_order": "none"}, "run_times": {"this_property": ["Our DFT code, r²SCAN single point with Bader charges (12 atoms, 480 k-points): 17 s on 16 vCPUs (AMD EPYC)."]}}